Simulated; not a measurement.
{"formula": "Sr3Nb2MoO9", "space_group": "P-3m1", "property": "magnetic moments under pressure", "method": {"name": "r²SCAN+U (U = 2.7 eV on Mo), from cells of slightly less and more volume with the shape and atoms relaxed, at 0 K", "program": "dft", "known_error": "In our tests of r²SCAN on three strongly magnetic metals, the net moment's fall with pressure was within 12% of the measured one in two of them, but three times too small in YFe₂, and in 29 crystals whose d ln m/d ln V was 1 or more, another meta-GGA found no magnetic order in half, and typically differed by a factor of two in the rest."}, "notes": ["The remaining notes are on the crystal's structure and ground state.", "r²SCAN+U can choose the wrong magnetic order, or give one to a crystal that really has none."], "caution": "The crystal's structure or ground state is in some doubt; see the notes after the results.", "values": {"log_moment_slope_with_log_volume": 0.83, "hydrostatic_bulk_modulus_GPa": 177}, "structure": {"cell": {"a": 5.714, "c": 7.017}, "sites": [["Sr", "1a", 0, 0, 0], ["Sr", "2d", "1/3", "2/3", 0.3379], ["Nb", "2d", "1/3", "2/3", 0.8313], ["Mo", "1b", 0, 0, 0.5], ["O", "3e", 0.5, 0, 0], ["O", "6i", 0.1697, 0.8303, 0.673]], "relaxed_in": "r²SCAN+U (U = 2.7 eV on Mo)", "starting_structure": "a calculated one from the Alexandria database"}, "ground_state": {"method": "r²SCAN+U", "program": "dft", "energy_above_hull_meV_per_atom": 52, "magnetic_order": "ferromagnetic"}, "notes_on_the_results": {"notes": ["With 2% less and more volume (steps of 0.02 in ln V), and the shape and atoms relaxed, in the same magnetic order, the pressure changes by +3.69 and −3.37 GPa, which is a bulk modulus of 177 GPa. Each 1% of volume changes a by 0.34% and c by 0.32%.", "The integral of the spin density's size, which is 0.23 μB per atom, changes by −1.70% when squeezed and by +1.64% when stretched, so d ln m/d ln V is 0.83. The net moment doesn't change.", "The remaining notes are on the crystal's structure and ground state.", "The lowest calculated mixture of competing phases rests on the fitted energy of Mo, with which that metal's compounds are usually off by 0.1 eV for each of its atoms, and seldom by over 0.3. Alloys and other metal-rich compounds of Mo are left out in r²SCAN+U, and one of them might lower the mixture.", "The Mo ions lie on a symmetry axis and, by a rough count from the net moment, may have their d level partly filled. Uniform strains that split it led to no clearly lower state, but no run started from a Jahn–Teller distortion that alternates from ion to ion. So r²SCAN+U could have missed a gap that needs such a distortion, or an order of the orbitals or charges.", "The ground state's Fermi level lies about 0.8 eV above a gap of about 0.6 eV, with 1 electron between them for every 15 atoms.", "The crystal comes out as a metal with its U, which suits insulators: a U favours moments, and an order of charges or orbitals that would open a gap can be missed."]}, "run_times": {"this_property": ["r²SCAN+U relaxation in a fixed cell, 5 runs (15 atoms, 525 k-points, spin-polarised): from 20 s (3 steps) to 36 s (5 steps) on 16 vCPUs (AMD EPYC), summing to 2.2 min."]}}